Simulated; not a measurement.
{"formula": "BaSrIr2", "space_group": "Amm2", "property": "orbital make-up of the electronic states", "method": {"name": "r²SCAN, with Löwdin's projections of the states", "program": "our DFT code", "known_error": "In our tests on 61 crystals, our DFT code and VASP agreed within 0.05 eV on a centre and 1 point on a share nine times in ten, but another choice of orbitals often changes a share by 10 to 60% of itself, and typically moves a centre by 0.1 eV, or by 0.3 for an early metal's d and 0.7 for a metal's p."}, "notes": ["Our DFT code projects the states on free atoms' orbitals, made orthogonal by Löwdin's method, and our own script averages over energy, so counts and shares are approximate.", "A shell's centre is the mean energy of the middle 80% of its filled states, over all its element's atoms, and its marks are the means around their 10% and 90% points. Its count includes its share of the bonds, so a formally empty shell has one too.", "Energies are from the Fermi level, and states are counted down to −12 eV, or −17 for Ba 5p. A shell may have gaps between its marks, so its centre is a mean and needn't be a level. Weight in a distant band can pull a mark far out, and the centre too.", "Densities of states are of both spins, and are converged to about 5%, except beside narrow peaks and in dips. Those at the Fermi level are averaged over about 0.1 eV, so beside a steep edge they take in its tail.", "The rest of the states lies in shells that aren't named, such as most elements' outer s, or in no orbital, as between the atoms. Most metals' empty p shells aren't projected on, so their neighbours' counts and shares take in part of that weight.", "The empty d shells of Ba and Sr are projected on for the shares, and not for the counts.", "The d shells of Ba and Sr are wide enough to take in part of the neighbours' states, so their weight at the Fermi level can be too high.", "These states are calculated without spin–orbit coupling, which would split Ba 5p and Ir 5d."], "structure": {"cell": {"a": 4.562, "b": 4.89, "c": 10.582}, "sites": [["Ba", "2a", 0, 0, 0], ["Sr", "2b", 0.5, 0, 0.2925], ["Ir", "2a", 0, 0, 0.6891], ["Ir", "2b", 0.5, 0, 0.6167]], "relaxed_in": "r²SCAN", "starting_structure": "a calculated one from the Alexandria database"}, "values": {"filled_shells": {"Ba 5p": {"electrons_per_atom": 6.0, "centre_eV": -13.5, "lower_mark_eV": -13.6, "upper_mark_eV": -13.4}, "Ir 5d": {"electrons_per_atom": 8.3, "centre_eV": -2.47, "lower_mark_eV": -4.6, "upper_mark_eV": -1.0}}, "states_at_the_fermi_level_per_eV_per_atom": 0.42, "mean_states_per_eV_per_atom_in_ranges_from_the_fermi_level": {"−1.5 to 0 eV": 0.9, "−0.3 to 0 eV": 0.52, "0 to 0.3 eV": 0.36, "0 to 1.5 eV": 0.58}, "shares_at_the_fermi_level_percent": {"Ir 5d": 50, "Ba 5d": 16, "Sr 4d": 14, "the rest": 20}, "states_at_the_fermi_level_per_eV_per_atom_of_its_element": {"Ba 5d": 0.27, "Sr 4d": 0.23, "Ir 5d": 0.42}}, "ground_state": {"method": "r²SCAN", "program": "our DFT code", "energy_above_hull_meV_per_atom": 36, "magnetic_order": "none"}, "notes_on_the_results": {"notes": ["Within 1.5 eV of the Fermi level the density of states, per eV and atom and averaged over about 0.1 eV, is highest (1.76) at −1.45 eV. Within 1.5 eV of the Fermi level it is lowest (0.33) at +0.20 eV."]}, "run_times": {"this_property": ["Our DFT code, r²SCAN single point with density of states, 2 runs (4 atoms, 8×8×8 k-mesh, 15×15×15 k-mesh for the density of states): 21 to 23 s each on 16 vCPUs (AMD EPYC).", "Of these, the runs added for the analysis of the shells (methods run: r²SCAN) used 5.6 vCPU-minutes.", "Of these, the runs added for the analysis of the Fermi level (methods run: r²SCAN) used 6.1 vCPU-minutes.", "A calculation may also rest on runs that weren't added for it."]}}